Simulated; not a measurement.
{"material": "amorphous In₉₂Hf₈ oxide", "nominal_atomic_percent": {"Hf": 3.15, "In": 36.22, "O": 60.63}, "how_its_cells_were_made": "The learned potential PET-MAD-S 1.6 cooled 6 melts of about 100 atoms (starting temperature 3100 to 3900 K) at 69 to 85 K/ps, with its pressure corrected to DFT's, to 45% of their starting temperature, and then to 300 K in a few ps. VASP, in r²SCAN+rVV10 without spin, then relaxed each glass's atoms and volume at 0 K. Springs kept the hot anions from pairing. So fast a quench leaves more disorder than a real glass has, and the composition may really crystallise or unmix.", "remarks": ["Some of these results are doubtful; see the notes after them."], "cell": "Number 5 of 5. One cell's values scatter about the glass's.", "atoms_in_the_cell": {"Hf": 4, "In": 36, "O": 62}, "structure": {"method": "A learned potential's quench, last relaxed in r²SCAN+rVV10 by our DFT code.", "cubic_cell_side_angstrom": 11.058, "positions_angstrom": {"Hf": [[0.6, 3.37, 5.34], [5.73, 1.82, 0.54], [7.68, 0.63, 9.03], [2.36, 2.43, 10.53]], "In": [[6.04, 1.39, 6.12], [0.22, 8.22, 1.67], [9.82, 5.4, 2.87], [0.91, 10.66, 10.51], [2.68, 0.97, 7.23], [6.59, 10.22, 3.12], [2.01, 4.93, 7.77], [5.07, 4.96, 0.42], [4.96, 9.96, 9.06], [3.4, 1.84, 3.14], [4.81, 6.86, 7.76], [1.86, 8.72, 7.37], [10.32, 6.28, 6.69], [8.8, 11.0, 1.17], [7.43, 8.89, 7.23], [1.08, 10.88, 4.44], [1.59, 7.17, 4.6], [7.57, 7.69, 1.34], [5.24, 7.08, 3.4], [9.06, 1.4, 4.08], [3.79, 9.89, 1.3], [9.3, 8.58, 4.22], [2.53, 7.48, 10.55], [5.29, 3.55, 8.47], [8.62, 3.37, 0.55], [9.86, 8.27, 9.69], [7.31, 6.02, 5.56], [3.98, 4.39, 5.09], [0.32, 2.4, 1.94], [10.24, 10.62, 7.32], [7.6, 5.97, 9.14], [8.74, 3.31, 7.6], [10.93, 5.13, 10.2], [6.51, 3.31, 3.35], [4.25, 9.73, 5.32], [2.34, 5.0, 2.31]], "O": [[2.36, 3.51, 4.06], [6.13, 8.17, 8.74], [4.06, 4.94, 7.1], [3.09, 0.39, 4.92], [7.64, 2.43, 5.12], [9.4, 1.77, 2.05], [10.22, 9.69, 0.37], [6.62, 1.26, 2.31], [2.85, 7.12, 8.49], [9.03, 4.31, 9.54], [5.52, 5.48, 9.39], [4.47, 2.02, 7.31], [6.65, 3.58, 11.04], [10.76, 3.68, 3.57], [6.96, 2.33, 8.09], [7.11, 9.71, 1.12], [6.46, 10.77, 7.62], [3.42, 6.1, 3.77], [0.33, 6.01, 8.41], [0.43, 9.4, 8.86], [1.63, 3.99, 9.62], [10.48, 4.32, 0.97], [6.03, 10.68, 5.02], [3.96, 0.88, 1.26], [4.92, 2.54, 4.56], [7.24, 4.9, 7.29], [8.07, 1.39, 10.86], [1.76, 2.85, 6.92], [4.53, 9.17, 3.1], [2.42, 0.71, 9.4], [1.11, 10.65, 6.59], [1.51, 0.86, 2.73], [9.2, 6.45, 4.85], [6.0, 7.58, 6.1], [0.33, 7.96, 6.13], [0.4, 9.02, 3.67], [10.1, 4.16, 6.38], [1.33, 5.35, 5.76], [8.78, 10.5, 3.31], [4.3, 2.95, 10.28], [10.83, 1.41, 5.12], [8.04, 4.39, 2.4], [0.42, 7.14, 10.86], [8.73, 9.93, 8.88], [9.36, 1.31, 7.98], [1.86, 9.26, 0.81], [7.12, 8.11, 3.55], [5.82, 0.44, 10.12], [3.64, 10.03, 7.45], [8.94, 9.64, 5.99], [3.1, 8.08, 5.69], [5.89, 5.19, 4.35], [4.11, 8.89, 10.6], [0.51, 1.53, 11.05], [9.43, 7.46, 2.32], [4.85, 3.42, 1.96], [0.8, 6.36, 2.79], [8.82, 7.26, 7.9], [8.53, 6.98, 10.69], [5.83, 6.6, 1.46], [3.16, 5.86, 0.59], [2.19, 3.18, 1.35]]}}, "density": {"method": "The volume that VASP's r²SCAN+rVV10 gave after the learned potential's quench.", "known_error": "It was 4% from the measured density (root mean square) in 45 oxide glasses and dense films.", "g_per_cm3": 7.17}, "thermal_conductivity": {"method": "Calculated by the harmonic theory of Allen and Feldman, in r²SCAN+rVV10 without spin, by our plane-wave PAW DFT code. That relaxed the cell's atoms again at its volume, to 0.003 eV/Å, and found its force constants by perturbation theory, at 500 eV and Γ. They were interpolated to 4×4×4 wavevectors, with the long-ranged forces of the Born charges. A mode's diffusivity sums its couplings to the others by the heat flux, and we gave that sum's delta function a Gaussian's standard deviation of 0.97 meV, which is four spacings of the lower half of the modes. The modes have Bose–Einstein statistics, and the structure is frozen at every temperature. Anharmonicity, the long free paths of sound waves, any electrons' heat and a film's interfaces are left out.", "known_error": "It usually reads low, and it failed its check on films. For about 55 bulk oxide glasses at room temperature, it gave a median 0.8 of the measured value, and 0.65 to 1.1 for eight in ten. About a quarter of those were measured as diffusivities, which we multiplied by our own heat capacities. For 19 oxide and nitride films the median was 0.8 too, but that range was 0.5 to 1.6, and it predicted the changes between one laboratory's films no better than assuming none. In–Zn and In–Ga–Zn oxides read 0.45 to 0.75, and no oxide of Hf or Zr could be checked. Other temperatures are nearly unchecked, and the cold values can be much lower still, as Si₃N₄'s was at 100 K.", "at_300_k_w_per_m_k": 0.794, "along_x_y_and_z_at_300_k_w_per_m_k": [0.811, 0.794, 0.776], "by_temperature_w_per_m_k": {"100 K": 0.448, "150 K": 0.585, "200 K": 0.681, "250 K": 0.748, "300 K": 0.794, "400 K": 0.849, "500 K": 0.878, "600 K": 0.896}}, "dielectric_response": {"method": "Perturbation theory in r²SCAN+rVV10 by our DFT code, on a shifted 2×2×2 mesh, with the ions' part from the harmonic modes at Γ. One soft mode can dominate that part in a cell.", "known_error": "These weren't themselves checked against measurements. In 356 oxide cells both constants were a median 2% above those of a method in VASP, whose static constant erred by about 25% against measured oxides. That one was 1.6 to 1.8 times too high for five of nine films with much La or Zr, and only 0.4 to 0.6 of the four highest measured constants, those of Nb₂O₅, SrTa₂O₆, LaLuO₃ and a bismuth borate.", "electronic_dielectric_constant": 4.47, "static_dielectric_constant": 18.6, "mean_born_charges_e": {"Hf": 4.88, "In": 3.28, "O": -2.22}}, "notes_on_the_results": {"remarks": ["1 of the 6 melts ended with crystallites or stacked layers, and is left out."]}, "run_times": ["r²SCAN+rVV10 relaxation, perturbation theory with a field and Allen–Feldman sums in our DFT code (102 atoms): 791 s on 16 vCPUs (AMD EPYC)."]}